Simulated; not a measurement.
{"formula": "Mg3Rh2ZnIn3", "space_group": "P-62m", "property": "orbital make-up of the electronic states", "method": {"name": "r²SCAN, with Löwdin's projections of the states", "program": "our DFT code", "known_error": "In our tests on 61 crystals, our DFT code and VASP agreed within 0.05 eV on a centre and 1 point on a share nine times in ten, but another choice of orbitals often changes a share by 10 to 60% of itself, and typically moves a centre by 0.1 eV, or by 0.3 for an early metal's d and 0.7 for a metal's p."}, "notes": ["Our DFT code projects the states on free atoms' orbitals, made orthogonal by Löwdin's method, and our own script averages over energy, so counts and shares are approximate.", "A shell's centre is the mean energy of the middle 80% of its filled states, over all its element's atoms, and its marks are the means around their 10% and 90% points. Its count includes its share of the bonds, so a formally empty shell has one too.", "In our tests against measurement (in arXiv:1505.05245 and arXiv:2007.11150), r²SCAN put the d states of Zn and Cd 1.6 to 3.2 eV too high.", "Energies are from the Fermi level, and states are counted down to −12 eV, or −17 for Zn 3d, In 5s and In 5p. A shell may have gaps between its marks, so its centre is a mean and needn't be a level. Weight in a distant band can pull a mark far out, and the centre too.", "Densities of states are of both spins, and are converged to about 5%, except beside narrow peaks and in dips. Those at the Fermi level are averaged over about 0.1 eV, so beside a steep edge they take in its tail.", "The rest of the states lies in shells that aren't named, such as most elements' outer s, or in no orbital, as between the atoms. Most metals' empty p shells aren't projected on, so their neighbours' counts and shares take in part of that weight.", "These states are calculated without spin–orbit coupling, which would split In 5p."], "values": {"filled_shells": {"Rh 4d": {"electrons_per_atom": 8.7, "centre_eV": -1.98, "lower_mark_eV": -3.3, "upper_mark_eV": -0.9}, "Zn 3d": {"electrons_per_atom": 10.0, "centre_eV": -7.91, "lower_mark_eV": -8.1, "upper_mark_eV": -7.6}, "In 5s": {"electrons_per_atom": 1.4, "centre_eV": -5.82, "lower_mark_eV": -8.7, "upper_mark_eV": -1.6}, "In 5p": {"electrons_per_atom": 2.7, "centre_eV": -3.27, "lower_mark_eV": -6.9, "upper_mark_eV": -0.7}}, "states_at_the_fermi_level_per_eV_per_atom": 0.45, "mean_states_per_eV_per_atom_in_ranges_from_the_fermi_level": {"−1.5 to 0 eV": 0.62, "−0.3 to 0 eV": 0.43, "0 to 0.3 eV": 0.42, "0 to 1.5 eV": 0.32}, "shares_at_the_fermi_level_percent": {"In 5p": 36, "Rh 4d": 30, "In 5s": 7, "the rest": 28}, "states_at_the_fermi_level_per_eV_per_atom_of_its_element": {"Rh 4d": 0.6, "Zn 3d": 0.008, "In 5s": 0.089, "In 5p": 0.48}}, "structure": {"cell": {"a": 7.723, "c": 3.19}, "sites": [["Mg", "3f", 0.384, 0, 0], ["Rh", "2d", "1/3", "2/3", 0.5], ["Zn", "1a", 0, 0, 0], ["In", "3g", 0.7024, 0, 0.5]], "relaxed_in": "r²SCAN", "starting_structure": "a calculated one from the Alexandria database"}, "ground_state": {"method": "r²SCAN", "program": "our DFT code", "energy_above_hull_meV_per_atom": 110, "magnetic_order": "none"}, "notes_on_the_results": {"notes": ["Within 1.5 eV of the Fermi level the density of states, per eV and atom and averaged over about 0.1 eV, is highest (1.18) at −1.15 eV. It stays above half of that from −2.98 to −0.93 eV, which reaches beyond those 1.5 eV. Within 1.5 eV of the Fermi level it is lowest (0.24) at the upper end of that range."]}, "run_times": {"this_property": ["Our DFT code, r²SCAN single point with density of states (9 atoms, 396 k-points, 2,100-point k-mesh for the density of states): 29 s on 16 vCPUs (Intel Xeon)."]}}